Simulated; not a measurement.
{"formula": "MgAl2Se4", "space_group": "I-4", "property": "relaxed structure and formation energy", "method": {"name": "r²SCAN+rVV10", "program": "dft", "known_error": "On compounds with a large volume per atom in our tests, it missed measured formation enthalpies by 0.06 eV per atom and volumes by 1.7% on average. Its competing phases and elements may have used one too. Put on one zero, their energies agreed within 0.13 meV per atom in nine of ten, but about one magnetic run in fifty ended in another state."}, "notes": ["A learned potential took the relaxation's first steps, and DFT finished it. No distortion of lower symmetry was looked for, except any that an order of spins or orbitals brings, so the crystal may be unstable against one.", "The hull is built from a list of measured and predicted phases of these elements, in the same method. Most of those were relaxed by a learned potential and then loosely by DFT, which in a few left the potential's cell as it was.", "A label such as Al1 counts that element's sites, in the structure's order.", "The formation energy is relative to hcp Mg, fcc Al and trigonal Se.", "The gap in r²SCAN+rVV10 is typically 20 to 30% too narrow, by our tests."], "values": {"formation_energy_eV_per_atom": -1.152, "energy_above_hull_meV_per_atom": 0, "cohesive_energy_eV_per_atom": 4.02, "band_gap_eV": 3.34, "gap_is_direct": false, "least_direct_gap_eV": 3.35, "density_g_per_cm3": 3.72, "volume_Å3_per_atom": 25.12, "magnetic_order": "none", "dimensions_of_bonding": 3, "is_polar": false, "nearest_neighbours_Å": {"Al–Se": 2.39, "Mg–Se": 2.57}, "neighbours": {"Mg": "4 Se at 2.57 Å [MgSe₄ tetrahedron]", "Al1": "4 Se at 2.40 Å [AlSe₄ tetrahedron]", "Al2": "4 Se at 2.39 Å [AlSe₄ tetrahedron, angles 106 to 118°]", "Se": "2 Al at 2.39 and 2.40 Å and 1 Mg at 2.57 Å"}, "shortest_distances_of_other_pairs_Å": {"Mg–Al": 3.92, "Al–Al": 3.92}, "lowest_mixture_of_other_formulas": [{"formula": "Al2Se3", "space_group": "Pnma", "share_of_atoms": 0.714, "formation_energy_eV_per_atom": -0.996, "structure_is_by_analogy": true}, {"formula": "MgSe", "space_group": "Fm-3m", "share_of_atoms": 0.286, "formation_energy_eV_per_atom": -1.473, "structure_is_from": "the Materials Project"}], "energy_above_that_mixture_meV_per_atom": -20}, "structure": {"cell": {"a": 5.733, "c": 10.701}, "sites": [["Mg", "2a", 0, 0, 0], ["Al", "2b", 0, 0, 0.5], ["Al", "2c", 0, 0.5, 0.25], ["Se", "8g", 0.2341, 0.2389, 0.6343]], "relaxed_in": "r²SCAN+rVV10", "before_relaxation": {"source": "a calculated one from the Alexandria database", "space_group": "I-4", "cell": {"a": 5.821, "c": 10.821}, "sites": [["Mg", "2a", 0, 0, 0], ["Al", "2b", 0, 0, 0.5], ["Al", "2c", 0, 0.5, 0.25], ["Se", "8g", 0.2353, 0.237, 0.6339]]}}, "notes_on_the_results": {"notes": ["Through its 4 Se, Mg shares corners with 8 Al. Through its 4 Se, each Al shares corners with 4 Mg and 4 Al (Al–Se–Al 110°).", "The Al₂Se₃ in the mixture lies 5 meV per atom below a measured form, which is in space group Cc (COD 2310488).", "Another structure of this formula, one built by analogy with a form of MgAl₂S₄, in space group Pnma, lies 4 meV per atom above the crystal, which counts as a tie, and its volume is about 11% smaller.", "The relaxed crystal is itself among the listed phases, one built by analogy with a form of ZnAl₂Se₄.", "No moments survive from a start with parallel spins.", "The band gap is indirect, from a point near k = (0.2, 0, 0.33) to a point near k = (0, 0, 0.11). At their nearest, the two edges' k-points lie 0.26 Å⁻¹ apart. The least direct gap lies at Γ. Here k is in the reciprocal axes of the conventional cell."]}, "run_times": {"relaxation_and_ground_state": ["The learned potential PET-MAD, first guess at the structure, which DFT may not use (7 atoms): 17 s on 4 vCPUs (Intel Xeon).", "r²SCAN+rVV10 single point, 2 runs (7 atoms): 12 s (4×4×4 k-mesh, spin-polarised) and 15 s (245 k-points) on 4 vCPUs (AMD EPYC).", "r²SCAN+rVV10 relaxation (7 atoms, 4×4×4 k-mesh, 5 steps): 16 s on 4 vCPUs (AMD EPYC).", "r²SCAN+rVV10 single point with band energies, 3 runs (7 atoms, 4×4×4 k-mesh): from 11 s (bands at 33 k-points) to 19 s (bands at 63 k-points) on 4 vCPUs (AMD EPYC), summing to 44 s.", "Together these used 6.9 vCPU-minutes."]}}